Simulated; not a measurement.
{"formula": "PuTa3O10", "space_group": "Fddd", "property": "refractive index and optical absorption", "method": {"name": "r²SCAN by independent particles, moved to HSE06's gap, without excitons, local fields, phonons or spin–orbit coupling", "program": "dft", "known_error": "We have no test on magnets, and in our tests on 54 other crystals with direct gaps over 1.2 eV, it missed the refractive index measured below the gap by 3% on average."}, "notes": ["Spin–orbit coupling, which is left out, splits a partly filled f shell, and may change the gap and this spectrum markedly.", "The onsets share the error of HSE06's gap. We have no test on such magnets, and in our tests on four magnetic dioxides of actinides HSE06 missed the measured gap by 0.3 eV on average.", "Coordinates of k are in the reciprocal axes of the conventional cell.", "The remaining notes are on the crystal's structure and ground state.", "A partly filled 5f shell has several states in r²SCAN, and a calculation can end in one that is up to 0.1 eV per atom above the lowest, with another gap and another ranking of the magnetic orders.", "r²SCAN puts the filled 5f levels of plutonium too high and the empty ones too low, so the real gap may be much wider than r²SCAN's, as it was by 1.5 to 2 eV in our tests of three dioxides.", "With spin–orbit coupling a gap in r²SCAN is usually too narrow, so it needn't be nearer the real one than the gap without.", "r²SCAN can choose the wrong magnetic order, or give one to a crystal that really has none."], "caution": "Some of these results are doubtful; see the notes after them.", "values": {"refractive_index_at_long_wavelengths": 2.01, "electronic_permittivity": 4.03, "refractive_index_at_589_nm": 2.04, "refractive_index_at_589_nm_by_polarisation": {"along a": 1.99, "along b": 2.0, "along c": 2.13}, "birefringence_at_long_wavelengths": 0.132, "birefringence_at_589_nm": 0.139, "abbe_number": 41, "onset_of_direct_absorption_at_1_per_μm_eV": 4.4, "onset_above_band_gap_eV": 0.13, "onset_of_direct_absorption_at_10_per_μm_eV": 6.2, "direct_absorption_at_589_nm_per_μm": 0, "efficiency_of_an_ideal_solar_cell_0.5_μm_thick_by_direct_absorption_percent": 0.0}, "structure": {"origin_choice": 2, "cell": {"a": 7.438, "b": 12.845, "c": 15.95}, "sites": [["Pu", "8a", 0.125, 0.125, 0.125], ["Ta", "8b", 0.125, 0.125, 0.625], ["Ta", "16g", 0.125, 0.125, 0.387], ["O", "16f", 0.125, 0.3298, 0.125], ["O", "16g", 0.125, 0.125, 0.0107], ["O", "16g", 0.125, 0.125, 0.5017], ["O", "32h", 0.0704, 0.2724, 0.8788]], "relaxed_in": "r²SCAN", "starting_structure": "a guess, made by putting other elements into another crystal's structure, and relaxing or resizing it with learned potentials"}, "ground_state": {"method": "r²SCAN", "program": "dft", "energy_above_hull_meV_per_atom": 0, "magnetic_order": "ferromagnetic", "kind_of_order_is_decided_in_this_method": false}, "notes_on_the_results": {"notes": ["Every transition is moved up by 2.28 eV, which makes the least direct gap 4.34 eV, as in HSE06. The band gap in HSE06 is 4.27 eV, and without phonons nothing is absorbed between the two.", "The transition across r²SCAN's least direct gap, at a point near k = (0.05, 0.41, 0.89), is forbidden or nearly so: its Kane energy 2|p|²/m is under 0.01 eV. The first transition at that point whose mean Kane energy is 1 eV or more lies 2.74 eV higher.", "Some polarisation reaches 1 per μm at 4.39 eV, and each has done so by 5.22 eV. But they don't all reach it at once until 5.43 eV. By axis, it is first reached at 5.21 eV along a, 4.39 eV along b and 4.42 eV along c.", "Up to 11 eV, the mean ε₂, smoothed by 0.1 eV, has a peak of 7.2 at 7.9 eV.", "The shift exceeds the gap that it corrects, so the strength of the absorption near the edge is uncertain. Where that absorption is strong, the index is uncertain too, even at long wavelengths. In a magnet one shift for all transitions is crude, and those within an ion's own shell, which colour many such crystals, are missing. With Pu, spin–orbit coupling could lower the edge by anything from almost nothing to about 1.2 eV, and no value from this spectrum is corrected for that. If p, d or f levels of Pu form a band edge, spin–orbit coupling mixes them, which can brighten a weak or forbidden transition, though not one that parity forbids, and can shrink the spread between polarisations. r²SCAN misplaces the f levels of Pu, so the transitions from or to them are unreliable.", "The remaining notes are on the crystal's structure and ground state.", "The ground state's moments on plutonium are the spins alone, without the orbital moments that spin–orbit coupling brings. The real moments on plutonium, and their order, may be quite different, or they may vanish.", "The magnetic order is undecided, since the lowest states are too close to rank with confidence."]}, "run_times": {"this_property": ["HSE06 single point with band energies, 2 runs (28 atoms, 3×3×3 k-mesh, bands at 6 k-points, spin-polarised): 8.6 to 11 min each on 16 vCPUs (Intel Xeon).", "PBEsol+U single point, 2 runs (28 atoms, 2×2×2 k-mesh, spin-polarised): 31 to 40 s each on 4 vCPUs (Intel Xeon).", "PBEsol+U search for the lowest filling of the orbitals (28 atoms, 2×2×2 k-mesh, spin-polarised, light settings): 2.4 min on 4 vCPUs (Intel Xeon).", "r²SCAN single point with independent-particle optics, 2 runs (28 atoms, 120 k-points, spin-polarised): 95 s (1 k-point for the optics, 94 empty bands) and 20 min (137 empty bands, k·p interpolation between the k-points) on 16 vCPUs (Intel Xeon).", "Together these used 11 vCPU-hours."]}}